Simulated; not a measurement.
{"formula": "MnNbRhSe4", "space_group": "Cm", "property": "altermagnetism and spin splitting", "method": {"name": "r²SCAN", "program": "dft", "known_error": "Its classing of a given order agreed with a second analysis for all 137 antiferromagnets in our tests, so it is as sure as the calculated order and structure."}, "notes": ["The remaining notes are on the crystal's structure and ground state.", "Without a U, r²SCAN can turn an insulating sulfide or selenide with moments into a metal, as r²SCAN did GaV₄S₈ in our tests, though most such metals had no gap in HSE06 either.", "r²SCAN can give a metal moments that are too large, or that the real one lacks, and can choose the wrong order."], "caution": "The crystal's structure or ground state is in some doubt; see the notes after the results.", "structure": {"cell": {"a": 14.456, "b": 3.524, "c": 6.658, "beta": 121.27}, "sites": [["Mn", "2a", 0, 0, 0], ["Rh", "2a", 0.2249, 0, 0.3421], ["Nb", "2a", 0.7442, 0, 0.7038], ["Se", "2a", 0.0957, 0, 0.4897], ["Se", "2a", 0.3682, 0, 0.0306], ["Se", "2a", 0.64, 0, 1.0103], ["Se", "2a", 0.8618, 0, 0.5304]], "relaxed_in": "r²SCAN", "starting_structure": "a calculated one from the Open Quantum Materials Database"}, "values": {"is_altermagnet": false, "largest_spin_moment_within_a_sphere_μB": 4.22}, "ground_state": {"method": "r²SCAN", "program": "dft", "energy_above_hull_meV_per_atom": 84, "magnetic_order": "antiferromagnetic"}, "notes_on_the_results": {"notes": ["In the calculated order, spins are opposed in all of the Mn–Mn pairs at 3.52 Å. The real crystal's pattern can be another.", "It isn't an altermagnet, since a translation takes one spin's atoms to the other's, which makes the two spins' bands the same at every k-point. None of the orders that were searched is one.", "The remaining notes are on the crystal's structure and ground state.", "The crystal's relaxation moved far from the starting structure."]}}